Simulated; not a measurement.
{"formula": "Ho2BiO2", "space_group": "I4/mmm", "property": "orbital make-up of the electronic states", "method": {"name": "r²SCAN, with Löwdin's projections of the states", "program": "our DFT code", "known_error": "In our tests on 61 crystals, our DFT code and VASP agreed within 0.05 eV on a centre and 1 point on a share nine times in ten, but another choice of orbitals often changes a share by 10 to 60% of itself, and typically moves a centre by 0.1 eV, or by 0.3 for an early metal's d and 0.7 for a metal's p."}, "notes": ["Our DFT code projects the states on free atoms' orbitals, made orthogonal by Löwdin's method, and our own script averages over energy, so counts and shares are approximate.", "A shell's centre is the mean energy of the middle 80% of its filled states, over all its element's atoms, and its marks are the means around their 10% and 90% points. Its count includes its share of the bonds, so a formally empty shell has one too.", "What a shell has below the lowest energy that is counted, as in the 2s bands of N, O and F, is left out, so its count can be short.", "Energies are from the Fermi level, and states are counted down to −12 eV, or −17 for Bi 6s. A shell may have gaps between its marks, so its centre is a mean and needn't be a level. Weight in a distant band can pull a mark far out, and the centre too.", "Densities of states are of both spins, and are converged to about 5%, except beside narrow peaks and in dips. Those at the Fermi level are averaged over about 0.1 eV, so beside a steep edge they take in its tail.", "The rest of the states lies in shells that aren't named, such as most elements' outer s, or in no orbital, as between the atoms. Most metals' empty p shells aren't projected on, so their neighbours' counts and shares take in part of that weight.", "The d shell of Ho is wide enough to take in part of the neighbours' states, so its weight in the filled states and at the Fermi level can be too high.", "These states are calculated without spin–orbit coupling, which would split Bi 6p.", "The remaining notes are on the crystal's structure and ground state.", "Ho is calculated as trivalent, with its 4f electrons held in the core, so their moment and levels are left out. Its PAW file is pslibrary's, regenerated with an added f projector that was set by agreement with VASP.", "The ground state's values with spin–orbit coupling are our DFT code's without it, plus the changes that VASP finds in r²SCAN, since our DFT code can't add it with our PAW files that hold 4f electrons in the core."], "values": {"filled_shells": {"Ho 5d": {"electrons_per_atom": 1.4, "centre_eV": -4.69, "lower_mark_eV": -7.3, "upper_mark_eV": -1.5}, "Bi 6s": {"electrons_per_atom": 1.8, "centre_eV": -10.72, "lower_mark_eV": -11.3, "upper_mark_eV": -8.5}, "Bi 6p": {"electrons_per_atom": 3.7, "centre_eV": -2.1, "lower_mark_eV": -3.8, "upper_mark_eV": -0.9}, "O 2p": {"electrons_per_atom": 4.8, "centre_eV": -4.99, "lower_mark_eV": -6.1, "upper_mark_eV": -3.6}}, "states_at_the_fermi_level_per_eV_per_atom": 0.11, "mean_states_per_eV_per_atom_in_ranges_from_the_fermi_level": {"−1.5 to 0 eV": 0.18, "−0.3 to 0 eV": 0.11, "0 to 0.3 eV": 0.12, "0 to 1.5 eV": 0.15}, "shares_at_the_fermi_level_percent": {"Bi 6p": 71, "Ho 5d": 18, "O 2p": 3, "Bi 6s": 3, "the rest": 5}, "states_at_the_fermi_level_per_eV_per_atom_of_its_element": {"Ho 5d": 0.051, "Bi 6s": 0.015, "Bi 6p": 0.4, "O 2p": 0.01}}, "structure": {"cell": {"a": 3.838, "c": 13.393}, "sites": [["Ho", "4e", 0, 0, 0.3315], ["Bi", "2a", 0, 0, 0], ["O", "4d", 0, 0.5, 0.25]], "relaxed_in": "r²SCAN", "starting_structure": "a calculated one from the Materials Project"}, "ground_state": {"method": "r²SCAN", "program": "our DFT code", "energy_above_hull_meV_per_atom": 0, "magnetic_order_without_4f_moments": "none"}, "notes_on_the_results": {"notes": ["Within 1.5 eV of the Fermi level the density of states, per eV and atom and averaged over about 0.1 eV, is highest (0.36) at the lower end of that range. Within 1.5 eV of the Fermi level it is lowest (0.11) at −0.45 eV."]}, "run_times": {"this_property": ["Our DFT code, r²SCAN single point with density of states (5 atoms, 10×10×10 k-mesh, 18×18×18 k-mesh for the density of states): 12 s on 16 vCPUs (AMD EPYC)."]}}